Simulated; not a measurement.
{"series": "The hop of an interstitial vanadium in crystals with a gap, at the charge +1", "what_changes": "the host", "about": "These values are gathered from the members' own records, and the series may have further members that aren't given here. A pair of members is compared in the methods that have both. The methods disagree on it if two put it in opposite orders, each by more than any stated margin, and it's otherwise too close to tell if one is within that margin. Signs are counted likewise. A percentage is null where the mean size is within the margin. Agreement between methods doesn't show that they're right.", "quantities": [{"quantity": "the migration volume, in Å³", "methods_and_checks": ["Plane-wave PAW DFT, from supercells' stresses, with each method on its own lattice. This kind missed its check against measurements. The main methods missed five measured migration volumes, all small, by 93% of their mean size on average. Only one was in a host with a gap, germanium, where r²SCAN has the right sign but over twice the size. No saddle's anisotropy was checked. A migration volume can depend on the supercell's size, mostly in oxides and Ge. In r²SCAN a larger supercell changed 13 of 77 migration volumes by over 10% and 0.5 Å³, with a median of 19% among those. Ten of them were among the 32 in oxides, and two among the five in Ge."], "members": [{"member": "diamond", "r²SCAN": 0.6, "HSE06": 0.6, "PBEsol": 0.5}, {"member": "germanium"}, {"member": "zinc-blende BAs", "r²SCAN": 7.3, "HSE06": 7.1, "PBEsol": 7.2}]}]}